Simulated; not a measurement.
{"formula": "ZrNi3P2", "space_group": "C2/m", "property": "Bader charges", "method": {"name": "r²SCAN, with Bader's analysis of the density", "program": "our DFT code", "known_error": "In our tests on over 100 crystals, our DFT code's and VASP's mean charges of an element differed by 0.01 e in the median, and by about 0.3 e at most, in perchlorates, where our DFT code's match a calculation with all the electrons."}, "notes": ["Sites are numbered by element in the order of the structure's list, and are given only where an element's atoms differ by 0.05 e or more.", "A Bader charge is not an oxidation state: in a salt it's usually smaller, and in an alloy it also counts how the atoms share the space.", "Our own script averages the atoms' charges, and gives any maximum of the density on a bond between two like atoms of a non-metal or metalloid to those atoms.", "Electrons between the atoms, as in an electride, count as an atom's unless the density has a maximum there."], "structure": {"cell": {"a": 14.588, "b": 3.599, "c": 8.933, "beta": 105.94}, "sites": [["Zr", "2a", 0, 0, 0], ["Zr", "4i", 0.1523, 0, 0.6993], ["Ni", "2d", 0, 0.5, 0.5], ["Ni", "4i", 0.0411, 0, 0.3363], ["Ni", "4i", 0.2175, 0, 0.393], ["Ni", "4i", 0.3224, 0, 0.0321], ["Ni", "4i", 0.3725, 0, 0.7907], ["P", "4i", 0.1983, 0, 0.1343], ["P", "4i", 0.3601, 0, 0.5409], ["P", "4i", 0.4645, 0, 0.2093]], "relaxed_in": "r²SCAN", "starting_structure": "a calculated one from the Alexandria database"}, "values": {"mean_charges_e": {"Zr": 1.74, "Ni": -0.03, "P": -0.83}, "charges_of_unlike_sites_e": {"P1": -0.79, "P2": -0.69, "P3": -1.0}, "mean_basin_volumes_Å3": {"Zr": 13.1, "Ni": 10.7, "P": 15.0}}, "ground_state": {"method": "r²SCAN", "program": "our DFT code", "energy_above_hull_meV_per_atom": 47, "magnetic_order": "none"}, "run_times": {"this_property": ["Our DFT code, r²SCAN single point with Bader charges (18 atoms, 432 k-points): 79 s on 16 vCPUs (Intel Xeon)."]}}